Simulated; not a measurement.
{"formula": "CdZnS2", "space_group": "Pna2_1", "property": "point defect", "of": {"defect": "interstitial S"}, "method": {"name": "r²SCAN supercell at one k-point, searched from several starting structures in PBEsol, corrected for its size, and set against HSE06's band edges", "program": "VASP 6.6.1, with our DFT code for the band edges and the permittivity, and pydefect 0.10.1 for the correction"}, "notes": ["Charges from +4 to −2 were calculated, in a supercell of 48 atoms whose images lie 9.5 Å apart. There, at one mean-value k-point, away from Γ, VASP relaxed 23 defect structures with PBEsol, and then, with r²SCAN, the best at each charge that the defect held. A relaxation stops, often at its first step in the second functional, once it is predicted to gain under 4 meV more in the first or 8 meV in the second, and that gain is counted. One that runs out of steps may have up to 50 meV left. The size correction (after Kumagai and Oba) uses a static permittivity of 8.6 to 9.2 by axis.", "The remaining notes are on the crystal's structure and ground state.", "The gap in r²SCAN is typically 20 to 30% too narrow, by our tests."], "caution": "Some of these results are doubtful; see the notes after them.", "structure": {"cell": {"a": 6.866, "b": 7.988, "c": 6.5}, "sites": [["Cd", "4a", 0.0876, 0.1235, 0], ["Zn", "4a", 0.0781, 0.6261, -0.0003], ["S", "4a", 0.0678, 0.6115, 0.6402], ["S", "4a", 0.097, 0.1386, 0.6083]], "relaxed_in": "r²SCAN", "starting_structure": "a calculated one from the Alexandria database"}, "values": {"host_band_gap_eV": 2.69, "stable_charges": [2, 1, 0, -2], "transition_levels": [{"charges": "+2/+1", "above_valence_band_eV": 0.27, "below_conduction_band_eV": 2.42}, {"charges": "+1/0", "above_valence_band_eV": 0.68, "below_conduction_band_eV": 2.0}, {"charges": "0/-2", "above_valence_band_eV": 2.64, "below_conduction_band_eV": 0.05}], "formation_energy_with_fermi_level_at_valence_band_top_eV": {"+3": 1.34, "+2": 0.83, "+1": 1.1, "0": 1.78, "-2": 7.05}, "formation_energy_with_fermi_level_in_mid_gap_eV": 1.78, "growth_for_these_energies": {"favours_the_defect": "most", "chemical_potentials_from_elements_at_0_K_eV": {"S": 0.0}, "in_equilibrium_with": ["the phases into which the crystal would decompose, in its place", "elemental S"]}, "opposite_growth": {"chemical_potentials_from_elements_at_0_K_eV": {"S": -1.62}, "in_equilibrium_with": ["the phases into which the crystal would decompose, in its place", "elemental Cd", "solid CdS from the Materials Project"], "adds_to_formation_energy_eV": 1.62}, "unpaired_electrons": {"+2": 0, "+1": 1, "0": 0, "-2": 0}, "capture_of_a_carrier": {"charge_before": 1, "captures": "electron", "zero_phonon_line_eV": 2.0, "relaxation_energy_eV": 0.4, "mean_phonon_energy_meV": 37, "huang_rhys_factor": 10.8, "classical_barrier_to_nonradiative_capture_eV": 1.63, "emission_peak_if_radiative_eV": 1.61, "emission_width_at_300_K_eV": 0.36}}, "ground_state": {"method": "r²SCAN", "program": "our DFT code", "energy_above_hull_meV_per_atom": 6, "magnetic_order": "none"}, "notes_on_the_results": {"notes": ["Aligned by the mean electrostatic potential, HSE06's valence-band top lies 0.42 eV below r²SCAN's, and its conduction-band bottom 0.19 eV above r²SCAN's, whose gap is 2.07 eV with the supercell's settings. Unless it is said below, a deep level stays put while those edges move, so its depth changes by that edge's shift.", "The level (0/−2) takes more than one electron at once (negative U), and there the charge −1 lies 0.41 eV higher with its hole self-trapped (and its self-interaction taken out).", "At a charge of −2, it has 2 Cd at 2.42 to 2.55 Å and 2 Zn at 2.51 to 2.56 Å, and one S atom has moved 1.0 Å away from it. At a charge of 0, it has 1 S at 2.06 Å and 1 Cd at 2.49 Å, and one S atom has moved 1.0 Å away from it. At a charge of +1, with one unpaired electron and 71% of the atoms' spin on two S, it has 1 S at 2.00 Å, and one S atom has moved 1.0 Å away from it. At a charge of +2, it has 2 S at 2.07 to 2.10 Å, and one Zn atom has moved 0.7 Å away from it.", "These energies put the crystal 6 meV per atom above its competing phases of other formulas, which is within the functional's error, so it is taken as level with them, which narrows the chemical potentials' range or fixes them.", "At a charge of +1 the defect can capture an electron from the conduction-band bottom, which frees 2.00 eV. The atoms then move, by 3.1 amu^½ Å in mass-weighted distance, and give 0.40 eV to phonons, so the emission peaks at 1.61 eV. Of that relaxation, 0.12 eV is the correction for the cell's size, mostly for the ions' polarisation beyond it. The motion and its forces are only those within the cell. By the forces that set off that motion, the phonons' mean energy is 37 meV, and so the Huang–Rhys factor is 11. That makes the band 0.28 eV wide at half its height in the cold, and 0.36 eV at 300 K. The two states' parabolas cross 1.6 eV up, which is the classical barrier to capture without light. Any error in HSE06's gap passes into these energies. Stiff modes rule the phonons' mean energy, so the Huang–Rhys factor is a lower bound. In our tests in GaN, this method's emission peaks were 0.15 to 0.9 eV too low.", "That near the valence-band top, and at so high a charge, (+2/+1) may not lie in the gap at all, given the error of the correction for the cell's size. That near the conduction-band bottom, and at so high a charge, (0/−2) may not lie in the gap at all, given the error of the correction for the cell's size.", "With the Fermi level at the valence-band top, the formation energy is 1.98 eV at a charge of +4 and 4.83 eV at −1. By these runs those charges are never stable, and in a larger cell the defect may not keep +4.", "At a charge of +3, where it isn't stable, the last carriers may be the band's own, which only so small a cell holds near the defect. The size correction reaches 2.0 eV, so the energy at a charge of +3 is less sure. The level (+2/+1) lies inside r²SCAN's own valence band, and would leave the gap if it moved with that edge to HSE06's. The level (0/−2) lies inside r²SCAN's own conduction band, and would leave the gap if it moved with that edge to HSE06's. Each charge's spin was chosen at a k-point that splits degenerate levels, and in PBEsol unless another came close there, so a higher one may be the true one. Only its likeliest places were calculated, so a lower one may have been missed. Only the nearest neighbours are listed, so longer bonds may be left out. HSE06 often makes so wide a gap too narrow, by a few tenths of an eV or, in the widest, by over 2 eV, so levels may lie further from one edge or both than is given, and one just inside the true gap may be missed. The edges' error also passes into the formation energies of charged states, and of those with a shallow or localised carrier."], "on_the_method": {"known_error": "This sort of defect wasn't checked systematically, but donors' levels deeper than 0.1 eV were 0.4 eV from measured ones on average, and anion vacancies' 0.6 eV; formation energies were 0.5 eV off for Schottky and Frenkel pairs, nearly all in halides, and a like calculation of neutral oxygen vacancies was 0.8 eV off."}}, "run_times": {"this_property": ["Our DFT code, r²SCAN single point (16 atoms, 36 k-points): 22 s on 4 vCPUs (AMD EPYC).", "Our DFT code, HSE06 single point (16 atoms, 36 k-points): 91 s on 16 vCPUs (AMD EPYC).", "Our DFT code, r²SCAN single point with band energies (16 atoms, 54 k-points, bands at 4 k-points): 28 s on 4 vCPUs (AMD EPYC).", "Our DFT code, r²SCAN DFPT Γ-point phonons, permittivity and Born charges with their ground state (16 atoms, 48 k-points, 150-point k-mesh for the density and further k-points of its own for the field's response): 2.8 min on 16 vCPUs (AMD EPYC).", "pydefect, finite-size charge corrections, 32 runs: 2 to 3 s each on 4 vCPUs (AMD EPYC), summing to 73 s.", "Its runs, timed or not, include those on the perfect crystal, and any on an element, but not those behind its hull of competing phases."]}}